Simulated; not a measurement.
{"formula": "Ga4Sb3As", "space_group": "P-43m", "property": "pair of antisites", "of": {"defect": "As and Sb on each other's sites", "charge": 0}, "method": {"name": "r²SCAN+rVV10 supercell, relaxed in a fixed cell", "program": "dft", "known_error": "It wasn't checked against measurement; in seven tests a larger cell changed it by up to 0.34 eV, and may change it by more where the two atoms aren't neighbours or leave their sites."}, "notes": ["Two nearby atoms of unlike elements, from among As, Ga and Sb, were exchanged in a supercell of 64 atoms that repeats every 12.0 Å, and all atoms were relaxed in the fixed cell.", "Only the neutral defect was calculated, though in a crystal with a gap a charged one may cost less.", "The values leave out spin–orbit coupling.", "The remaining notes are on the crystal's structure and ground state.", "With spin–orbit coupling a gap in r²SCAN+rVV10 is usually too narrow, so it needn't be nearer the real one than the gap without."], "caution": "Some of these results are doubtful; see the notes after them.", "values": {"energy_to_exchange_two_nearby_atoms_eV": -0.15}, "structure": {"cell": {"a": 5.993}, "sites": [["Ga", "4e", 0.241, 0.241, 0.241], ["Sb", "3c", 0, 0.5, 0.5], ["As", "1a", 0, 0, 0]], "relaxed_in": "r²SCAN+rVV10", "starting_structure": "an ordered model of a disordered alloy, made by putting other elements into a structure from the Materials Project or the Crystallography Open Database and relaxing it with the learned potential PET-OMat"}, "ground_state": {"method": "r²SCAN+rVV10", "program": "dft", "energy_above_hull_meV_per_atom": 24, "magnetic_order": "none"}, "notes_on_the_results": {"notes": ["The cheapest pair is As–Sb (4.24 Å), whose exchange takes −0.15 eV. Since that is below zero, the crystal is lower with some atoms exchanged than in this order.", "The mean distance to the atoms that were nearest to each site goes from 2.50 to 2.65 Å with Sb on As's site (4 Ga) and from 2.63 to 2.48 Å with As on Sb's site (4 Ga).", "The crystal's gap in r²SCAN+rVV10 is 0.12 eV, and the swap leaves no level deep in it, and no free electrons or holes.", "A learned potential (PET-OMat) gave DFT its first guess, and found no other low minimum by pushing the atoms around this pair, leaving aside any in which it goes back. Further pairs were relaxed only with that potential, which puts Ga–Sb (2.63 Å) and As–Ga (2.50 Å) higher, though it can misrank them.", "The remaining notes are on the crystal's structure and ground state.", "In r²SCAN+rVV10, a gap as narrow as this crystal's is often half the real one, or less."]}, "run_times": {"this_property": ["The learned potential PET-OMat, relaxations of a supercell with an antisite pair (64 atoms, 3 defect positions): 25 s on 16 vCPUs (AMD EPYC).", "r²SCAN+rVV10 relaxation in a fixed cell, 2 runs (64 atoms, 2×2×2 k-mesh): 43 s (5 steps) and 49 s (4 steps) on 16 vCPUs (AMD EPYC).", "r²SCAN+rVV10 single point, 3 runs (64 atoms): from 52 s (2×2×2 k-mesh, spin-polarised) to 98 s (32 k-points) on 16 vCPUs (AMD EPYC), summing to 3.8 min.", "r²SCAN+rVV10 single point (8 atoms, 4×4×4 k-mesh): 10 s on 4 vCPUs (AMD EPYC).", "Together these used 93 vCPU-minutes.", "Its runs, timed or not, include those on the perfect crystal."]}}